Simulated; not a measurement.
{"formula": "CuTi3Sn2(PO4)6", "space_group": "P1", "property": "electric field gradients and quadrupole couplings", "method": {"name": "r²SCAN+U (U = 3 eV on Cu and 1.4 eV on Ti)", "program": "dft", "known_error": "In our tests on 74 crystals, none a known magnet or with a U, 83 quadrupole couplings lay typically 10% from the measured ones, but small ones can be far off, and in four salts with nearly degenerate d orbitals Fe's Mössbauer splittings were mostly 1.6 to 3 times too large."}, "notes": ["The gradients are for atoms at rest. Vzz is the tensor's principal value of largest size. A coupling is the size of eQVzz/h, for the isotope's tabulated quadrupole moment Q (Stone, IAEA, INDC(NDS)-0833, 2021). A site's number counts its element's sites in the structure's order.", "Spin–orbit coupling is left out, which can move the gradients at and beside Sn. In our tests it moved some heavy elements' by next to nothing, and Bi's in Bi₂Se₃ by over half.", "The gradients are those of the magnetic state, whose order, uneven filling of the orbitals or slight distortion can give a site a gradient or an asymmetry that the structure's symmetry forbids. Where it makes a site's atoms differ, the largest is given. An NQR line leaves out the hyperfine field of that order, which would split it.", "The remaining notes are on the crystal's structure and ground state.", "In our tests on ten oxides and oxychlorides of divalent Cu, the gap in r²SCAN with a U missed measured ones by 0.4 eV on average, and was from 1.0 too narrow to 0.4 too wide.", "r²SCAN+U can choose the wrong magnetic order, or give one to a crystal that really has none.", "With a U, an order of the d orbitals can distort a crystal far more than it really does."], "caution": "Some of these results are doubtful; see the notes after them.", "values": {"sites": {"Cu": {"Vzz_1e21_V_per_m2": 27.7, "asymmetry": 0.19, "Vzz_axis": "towards a neighbouring O", "isotope": "63Cu", "quadrupole_coupling_size_MHz": 148, "highest_NQR_line_MHz": 74.2}, "Ti1": {"Vzz_1e21_V_per_m2": -1.69, "asymmetry": 0.08, "isotope": "49Ti", "quadrupole_coupling_size_MHz": 10.1, "highest_NQR_line_MHz": 2.17}, "Ti2": {"Vzz_1e21_V_per_m2": 1.68, "asymmetry": 0.65, "isotope": "49Ti", "quadrupole_coupling_size_MHz": 10.0, "highest_NQR_line_MHz": 2.06}, "Ti3": {"Vzz_1e21_V_per_m2": -1.81, "asymmetry": 0.49, "isotope": "49Ti", "quadrupole_coupling_size_MHz": 10.8, "highest_NQR_line_MHz": 2.25}, "Sn1": {"Vzz_1e21_V_per_m2": -24.8, "asymmetry": 0.23}, "Sn2": {"Vzz_1e21_V_per_m2": -20.8, "asymmetry": 0.09}, "P1": {"Vzz_1e21_V_per_m2": 1.89, "asymmetry": 0.25}, "P2": {"Vzz_1e21_V_per_m2": 2.55, "asymmetry": 0.99}, "P3": {"Vzz_1e21_V_per_m2": 1.49, "asymmetry": 0.52}, "P4": {"Vzz_1e21_V_per_m2": -3.13, "asymmetry": 0.84}, "P5": {"Vzz_1e21_V_per_m2": 1.65, "asymmetry": 0.72}, "P6": {"Vzz_1e21_V_per_m2": -2.95, "asymmetry": 0.91}, "O1": {"Vzz_1e21_V_per_m2": 9.34, "asymmetry": 0.07, "isotope": "17O", "quadrupole_coupling_size_MHz": 5.78, "highest_NQR_line_MHz": 1.73}, "O2": {"Vzz_1e21_V_per_m2": 9.64, "asymmetry": 0.11, "isotope": "17O", "quadrupole_coupling_size_MHz": 5.97, "highest_NQR_line_MHz": 1.79}, "O3": {"Vzz_1e21_V_per_m2": 9.25, "asymmetry": 0.28, "isotope": "17O", "quadrupole_coupling_size_MHz": 5.73, "highest_NQR_line_MHz": 1.69}, "O4": {"Vzz_1e21_V_per_m2": 9.28, "asymmetry": 0.53, "isotope": "17O", "quadrupole_coupling_size_MHz": 5.75, "highest_NQR_line_MHz": 1.64}, "O5": {"Vzz_1e21_V_per_m2": 9.75, "asymmetry": 0.39, "isotope": "17O", "quadrupole_coupling_size_MHz": 6.04, "highest_NQR_line_MHz": 1.76}, "O6": {"Vzz_1e21_V_per_m2": 9.78, "asymmetry": 0.16, "isotope": "17O", "quadrupole_coupling_size_MHz": 6.05, "highest_NQR_line_MHz": 1.81}, "O7": {"Vzz_1e21_V_per_m2": 9.47, "asymmetry": 0.5, "isotope": "17O", "quadrupole_coupling_size_MHz": 5.86, "highest_NQR_line_MHz": 1.68}, "O8": {"Vzz_1e21_V_per_m2": 9.6, "asymmetry": 0.17, "isotope": "17O", "quadrupole_coupling_size_MHz": 5.94, "highest_NQR_line_MHz": 1.77}, "O9": {"Vzz_1e21_V_per_m2": 9.57, "asymmetry": 0.24, "isotope": "17O", "quadrupole_coupling_size_MHz": 5.92, "highest_NQR_line_MHz": 1.76}, "O10": {"Vzz_1e21_V_per_m2": 9.77, "asymmetry": 0.17, "isotope": "17O", "quadrupole_coupling_size_MHz": 6.05, "highest_NQR_line_MHz": 1.8}, "O11": {"Vzz_1e21_V_per_m2": 9.25, "asymmetry": 0.15, "isotope": "17O", "quadrupole_coupling_size_MHz": 5.73, "highest_NQR_line_MHz": 1.71}, "O12": {"Vzz_1e21_V_per_m2": 9.45, "asymmetry": 0.15, "isotope": "17O", "quadrupole_coupling_size_MHz": 5.85, "highest_NQR_line_MHz": 1.75}, "O13": {"Vzz_1e21_V_per_m2": 9.59, "asymmetry": 0.2, "isotope": "17O", "quadrupole_coupling_size_MHz": 5.93, "highest_NQR_line_MHz": 1.77}, "O14": {"Vzz_1e21_V_per_m2": 9.12, "asymmetry": 0.18, "isotope": "17O", "quadrupole_coupling_size_MHz": 5.64, "highest_NQR_line_MHz": 1.68}, "O15": {"Vzz_1e21_V_per_m2": 8.9, "asymmetry": 0.77, "isotope": "17O", "quadrupole_coupling_size_MHz": 5.51, "highest_NQR_line_MHz": 1.51}, "O16": {"Vzz_1e21_V_per_m2": 9.75, "asymmetry": 0.1, "isotope": "17O", "quadrupole_coupling_size_MHz": 6.04, "highest_NQR_line_MHz": 1.81}, "O17": {"Vzz_1e21_V_per_m2": 9.21, "asymmetry": 0.07, "isotope": "17O", "quadrupole_coupling_size_MHz": 5.7, "highest_NQR_line_MHz": 1.71}, "O18": {"Vzz_1e21_V_per_m2": 9.08, "asymmetry": 0.76, "isotope": "17O", "quadrupole_coupling_size_MHz": 5.62, "highest_NQR_line_MHz": 1.55}, "O19": {"Vzz_1e21_V_per_m2": 9.24, "asymmetry": 0.17, "isotope": "17O", "quadrupole_coupling_size_MHz": 5.72, "highest_NQR_line_MHz": 1.71}, "O20": {"Vzz_1e21_V_per_m2": 8.18, "asymmetry": 0.46, "isotope": "17O", "quadrupole_coupling_size_MHz": 5.07, "highest_NQR_line_MHz": 1.46}, "O21": {"Vzz_1e21_V_per_m2": 9.38, "asymmetry": 0.83, "isotope": "17O", "quadrupole_coupling_size_MHz": 5.81, "highest_NQR_line_MHz": 1.58}, "O22": {"Vzz_1e21_V_per_m2": 8.18, "asymmetry": 0.52, "isotope": "17O", "quadrupole_coupling_size_MHz": 5.07, "highest_NQR_line_MHz": 1.45}, "O23": {"Vzz_1e21_V_per_m2": 9.54, "asymmetry": 0.08, "isotope": "17O", "quadrupole_coupling_size_MHz": 5.91, "highest_NQR_line_MHz": 1.77}, "O24": {"Vzz_1e21_V_per_m2": 8.69, "asymmetry": 0.75, "isotope": "17O", "quadrupole_coupling_size_MHz": 5.38, "highest_NQR_line_MHz": 1.48}}}, "structure": {"cell": {"a": 8.285, "b": 8.362, "c": 9.075, "alpha": 62.86, "beta": 63.93, "gamma": 60.35}, "sites": [["Cu", "1a", 0, 0, 0], ["Ti", "1a", 0.3234, 0.3017, 0.0754], ["Ti", "1a", 0.5316, 0.5096, 0.4563], ["Ti", "1a", 0.8351, 0.8094, 0.5497], ["Sn", "1a", 0.1453, 0.1265, 0.6], ["Sn", "1a", 0.708, 0.6644, 0.9674], ["P", "1a", 0.1435, 0.4104, 0.7645], ["P", "1a", 0.2131, 0.905, 0.2625], ["P", "1a", 0.4363, 0.685, 0.7637], ["P", "1a", 0.6395, 0.2029, 0.2625], ["P", "1a", 0.7064, 0.1154, 0.7745], ["P", "1a", 0.9276, 0.6151, 0.2586], ["O", "1a", 0.047, 0.8838, 0.4348], ["O", "1a", 0.1322, 0.4662, 0.2142], ["O", "1a", 0.1558, 0.4138, 0.9253], ["O", "1a", 0.157, 0.2115, 0.7852], ["O", "1a", 0.1867, 0.872, 0.1253], ["O", "1a", 0.2137, 0.1064, 0.2112], ["O", "1a", 0.2369, 0.8493, 0.7831], ["O", "1a", 0.2911, 0.4734, 0.6021], ["O", "1a", 0.4033, 0.7537, 0.3046], ["O", "1a", 0.4376, 0.5051, 0.9195], ["O", "1a", 0.4921, 0.19, 0.2134], ["O", "1a", 0.4986, 0.6486, 0.5935], ["O", "1a", 0.5273, 0.1332, 0.9269], ["O", "1a", 0.5442, 0.3838, 0.318], ["O", "1a", 0.5892, 0.7533, 0.7483], ["O", "1a", 0.6713, 0.2672, 0.6057], ["O", "1a", 0.6723, 0.0254, 0.4282], ["O", "1a", 0.7797, 0.9147, 0.7508], ["O", "1a", 0.7813, 0.5222, 0.3161], ["O", "1a", 0.8225, 0.2057, 0.1195], ["O", "1a", 0.8725, 0.1241, 0.8056], ["O", "1a", 0.8852, 0.7961, 0.1095], ["O", "1a", 0.9086, 0.6545, 0.4199], ["O", "1a", 0.9402, 0.5635, 0.7427]], "relaxed_in": "r²SCAN+U (U = 3 eV on Cu and 1.4 eV on Ti)", "starting_structure": "a calculated one from the Materials Project"}, "ground_state": {"method": "r²SCAN+U", "program": "dft", "energy_above_hull_meV_per_atom": 39, "magnetic_order": "ferromagnetic", "kind_of_order_is_decided_in_this_method": false}, "notes_on_the_results": {"notes": ["By Löwdin's projections, Cu's d orbitals hold 9.18 electrons, and dxy + dx²−y² − (dxz + dyz)/2 − dz² is +0.75, with z along the axis of Vzz. These counts move charge from anions to cations, so they compare only between sites with like neighbours, and to about 0.03 electron. A positive imbalance makes Vzz more positive, but uneven p orbitals, which aren't counted, often outweigh it.", "Where the asymmetry is near 1, Vzz's sign and axis say little.", "The remaining notes are on the crystal's structure and ground state.", "The crystal's relaxation began in space group R3 with 36 atoms in the primitive cell, and didn't keep that symmetry.", "The lowest calculated mixture of competing phases rests on the fitted energy of Cu, with which that metal's compounds are usually off by 0.1 eV for each of its atoms, and seldom by over 0.3. Alloys and other metal-rich compounds of Cu are left out in r²SCAN+U, and one of them might lower the mixture.", "The magnetic order is undecided, since the lowest states are too close to rank with confidence. The spins lie 8.3 Å or more apart and hardly couple, so they would be paramagnetic at all but the lowest temperatures.", "The gap depends on the order: in r²SCAN+U and on the same k-points, another state, with opposed spins and no net moment, has a gap that is 0.05 eV wider.", "The electrons with a U may settle in several states, and this is the lowest that a search found in this cell."]}, "run_times": {"this_property": ["r²SCAN+U single point with electric field gradients (36 atoms, 80 k-points, spin-polarised): 2.8 min on 16 vCPUs (AMD EPYC).", "r²SCAN+U single point (36 atoms, 80 k-points, spin-polarised): 4.0 min on 16 vCPUs (AMD EPYC).", "Together these used 1.8 vCPU-hours."]}}